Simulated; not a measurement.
{"formula": "Ca4Rh", "space_group": "I4_1/amd", "property": "orbital make-up of the electronic states", "method": {"name": "r²SCAN, with Löwdin's projections of the states", "program": "our DFT code", "known_error": "In our tests on 61 crystals, our DFT code and VASP agreed within 0.05 eV on a centre and 1 point on a share nine times in ten, but another choice of orbitals often changes a share by 10 to 60% of itself, and typically moves a centre by 0.1 eV, or by 0.3 for an early metal's d and 0.7 for a metal's p."}, "notes": ["Our DFT code projects the states on free atoms' orbitals, made orthogonal by Löwdin's method, and our own script averages over energy, so counts and shares are approximate.", "A shell's centre is the mean energy of the middle 80% of its filled states, over all its element's atoms, and its marks are the means around their 10% and 90% points. Its count includes its share of the bonds, so a formally empty shell has one too.", "Energies are from the Fermi level, and states are counted down to −12 eV. A shell may have gaps between its marks, so its centre is a mean and needn't be a level. Weight in a distant band can pull a mark far out, and the centre too.", "Densities of states are of both spins, and are converged to about 5%, except beside narrow peaks and in dips. Those at the Fermi level are averaged over about 0.1 eV, so beside a steep edge they take in its tail.", "The rest of the states lies in shells that aren't named, such as most elements' outer s, or in no orbital, as between the atoms. Most metals' empty p shells aren't projected on, so their neighbours' counts and shares take in part of that weight.", "The empty d shell of Ca is projected on for the shares, and not for the counts.", "The d shell of Ca is wide enough to take in part of the neighbours' states, so its weight at the Fermi level can be too high."], "structure": {"origin_choice": 2, "cell": {"a": 9.059, "c": 8.287}, "sites": [["Ca", "16h", 0, 0.0503, 0.1948], ["Rh", "4a", 0, 0.75, 0.125]], "relaxed_in": "r²SCAN", "starting_structure": "a calculated one, made by putting other elements into a structure from the Materials Project or the Crystallography Open Database and relaxing it with the learned potential PET-OMat"}, "values": {"filled_shells": {"Rh 4d": {"electrons_per_atom": 9.1, "centre_eV": -1.95, "lower_mark_eV": -2.2, "upper_mark_eV": -1.6}}, "states_at_the_fermi_level_per_eV_per_atom": 0.54, "mean_states_per_eV_per_atom_in_ranges_from_the_fermi_level": {"−1.5 to 0 eV": 0.55, "−0.3 to 0 eV": 0.54, "0 to 0.3 eV": 0.6, "0 to 1.5 eV": 0.97}, "shares_at_the_fermi_level_percent": {"Ca 3d": 57, "Rh 4d": 6, "the rest": 37}, "states_at_the_fermi_level_per_eV_per_atom_of_its_element": {"Ca 3d": 0.38, "Rh 4d": 0.17}}, "ground_state": {"method": "r²SCAN", "program": "our DFT code", "energy_above_hull_meV_per_atom": 3, "magnetic_order": "none"}, "notes_on_the_results": {"notes": ["Within 1.5 eV of the Fermi level the density of states, per eV and atom and averaged over about 0.1 eV, is highest (1.34) at +1.10 eV. Within 1.5 eV of the Fermi level it is lowest (0.42) at −1.40 eV."]}, "run_times": {"this_property": ["Our DFT code, r²SCAN single point with density of states, 2 runs (10 atoms, 6×6×6 k-mesh, 11×11×11 k-mesh for the density of states): 21 to 26 s each on 16 vCPUs (AMD EPYC).", "Of these, the runs added for the analysis of the shells (methods run: r²SCAN) used 6.9 vCPU-minutes.", "Of these, the runs added for the analysis of the Fermi level (methods run: r²SCAN) used 5.6 vCPU-minutes.", "A calculation may also rest on runs that weren't added for it."]}}